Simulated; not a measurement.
{"series": "Guests put into the same voids of amorphous Ta₄₀W₃₅Si₂₅, in which only the guest changes", "guest": "Pd", "host": "amorphous Ta₄₀W₃₅Si₂₅", "what": "One extra Pd atom, put in turn into each cell's roomiest void and the roomiest that lies 4.5 Å or more from that, and the lowest way that was found out of the place in which it comes to rest. That can be the site of a host atom, which it has pushed away. These are single hops, often uphill or with neighbours moving too, and not a path across the film.", "method": "Plane-wave PAW DFT in our DFT code, in neutral cells at the host's own lattice, with a Gaussian smearing of 0.1 eV and no vibrational terms. r²SCAN relaxed the atoms to about 0.025 eV/Å, and ran climbing-image elastic bands to 0.06, at the one k-point (¼, ¼, ¼) and without the program's default test that a top has only one unstable direction. Its energies are single points with a search for lower electronic states, on a shifted 2×2×2 mesh, with a smooth cutoff centred on 510 eV, and are extrapolated to no smearing. PBEsol and RPBE have the same structures, scaled to the host's volume in that functional, with no relaxation or search of their own, so a very low barrier can come out negative. They start from r²SCAN's state, or for a foreign guest from V to Ni afresh, with a moment on it.", "search": "The learned potential PET-MAD-S 1.6 let the guest fall, up to six times, to any lower state that it found within 2 Å or behind a barrier under 0.3 eV. It then pulled it in up to 16 directions until it rested in a well 2 Å or more away, and relaxed up to six of those paths. r²SCAN ran up to four of the lowest. From r²SCAN's start, another learned potential then made bands to up to 32 points around the guest, and r²SCAN ran up to three of the lowest. Where r²SCAN met a lower start, both searches proposed again from there, for up to six rounds in all. r²SCAN's lowest band from the last start that moves the guest 1.8 Å or more is given, with any that ends in a well preferred. In 1 of the voids a like guest's result pointed to a much lower path or site, so its path, or its whole structure with this guest in its place, was tried too, with more rounds from any lower start. ", "definitions": "The solution energy is the cell's with the guest, less the host's and that of an atom of the guest's element. Where the host relaxed to a lower state once the guest was taken out, that state is the reference (host_settled_by_eV). The barrier is the path's top over its start, and the top over the element is the sum of those two. Any settling of the glass along the path counts in its top and end. An element's reference is its crystal, relaxed in each functional: face-centred cubic Pd (μB an atom: 0.4 in r²SCAN, 0.2 in PBEsol, 0.4 in RPBE, though the real metal is no magnet). A rate is (kT/h) exp(−barrier/kT), with that prefactor assumed, for a guest that is already at the start. It ignores the hop back, and so is no rate of diffusion. Neighbours lie within 0.45 Å of the sum of the two covalent radii. Charges and volumes are Bader's, and are null where the program warned of unstable basins at or beside the guest, and for Be, whose charges proved erratic. Moments are Hirshfeld's, and in a host that is otherwise no magnet a small one on the cell alone may be an artefact. atoms_near lists those within 3.6 Å of the guest, by their x, y and z from it in Å. band is at the one k-point, and gives each image's distance of the guest from its start in Å, and its energy in eV. Of the other bands, an unfinished one was usually stopped as too high, so its top is no saddle, and one to no well ends under 0.05 eV below its top. band's_warnings are the program's own codes. estimated_change_at_a_relaxed_volume_eV comes from the pressures and the bulk modulus, and isn't included in any value.", "lab_check": "This missed its check. It rests on three loose measurements of Cu's activation energy, with a mark of 25% on average. The last probably includes the energy of solution, and our mean top over the element is 58% under it. We found no value that we could use for amorphous Ta–N, Ta–Si–N, Ti–Si–N, W–N or a carbide. In 32 scored cases in metallic glasses the same barrier was on average 53% off, and too low in all. So these single hops' barriers and rates shouldn't be taken for those of long-range diffusion. No solution energy was checked.", "known_errors": "Sites differ, so in nitrides and carbides a case's mean solution energy has a standard error of about 0.24 eV (34% of its typical size), and its mean barrier one of 0.23 eV (18%). In other hosts those are 0.16 eV (26%) and 0.18 eV (16%). A missed path leaves a barrier too high, and a missed site leaves a solution energy too high and usually its barrier too low. A settling of the glass that no run exposed counts as binding, and leaves a solution energy too low. The later rounds of the search lowered the first round's top by over 0.1 eV in 161 of 791 voids. In 5% of hops the motion across the top is chiefly the host's, so the barrier of the guest's own step may differ. In 15 cases, a search twice as hard from another seed moved 90 solution energies by a mean of 0.24 eV (31% of their mean size): 22 down and 14 up by over 0.1 eV, and at worst by 2.0. It moved 88 barriers by a mean of 0.29 eV (22% of their mean size): 22 down and 24 up by over 0.1 eV, and at worst by 2.5. It moved those 15 cases' mean barriers by a mean of 0.16 eV (12% of their mean size). Going from the one k-point to the mesh moved 1309 barriers of voids and vacancies by a mean of 0.05 eV (5% of their mean size), and a 3×3×3 mesh then moved 16 voids' barriers by a mean of 0.02 eV (1% of their mean size). VASP's r²SCAN, on the same structures, differed from 23 barriers by a mean of 0.005 eV (0.5% of their mean size). The test of a top's order left 13 voids' barriers unchanged, 12 of them in metallic glasses. Three more, in trial cells of nitrides, gave no comparison, as the repeat found a lower start. No larger cell was tried.", "the_host": {"cells": "3 periodic cells with no surface, chosen from four or five for a low energy and no strong Bragg peak, though so small a cell can be partly ordered or demixed. Learned potentials quenched them from the melt (NEP89, under 1 GPa, at about 4 and 60 K/ps). The learned PET-MAD-S 1.6 annealed each briefly and kept whichever of 570 or more local disturbances, swaps of unlike atoms among them, lowered it, and r²SCAN relaxed it to about zero stress. Such a glass can still settle further, and a deposited film can be more porous, less pure or crystalline.", "atoms_in_a_cell": {"Si": 25, "Ta": 40, "W": 35}, "in_r²SCAN_without_spin": {"density_g_cm3": 14.7, "one_cell's_rough_bulk_modulus_GPa": 240, "states_at_the_Fermi_level_per_eV_and_atom": 0.52, "mean_Bader_charges_e": {"Si": -0.92, "Ta": 0.78, "W": -0.23}}}, "over_the_voids": {"solution_energy_eV": {"count": 6, "mean": {"r²SCAN": 0.17, "PBEsol": 0.03, "RPBE": 0.18}, "r²SCAN's_range": [0.0, 0.45], "r²SCAN's_standard_error": 0.08, "methods'_agreement_beyond_0.05_eV": {"on_each_member's_sign": {"agree": 2, "disagree": 1, "too_close_to_tell": 3}, "on_each_pair's_order": {"agree": 12, "disagree": 0, "too_close_to_tell": 3}}}, "barrier_eV": {"count": 6, "mean": {"r²SCAN": 1.25, "PBEsol": 1.24, "RPBE": 1.17}, "r²SCAN's_range": [0.67, 1.7], "r²SCAN's_standard_error": 0.16, "methods'_agreement_beyond_0.05_eV": {"on_each_member's_sign": {"agree": 6, "disagree": 0}, "on_each_pair's_order": {"agree": 13, "disagree": 0, "too_close_to_tell": 2}}}, "top_over_the_element_eV": {"count": 6, "mean": {"r²SCAN": 1.42, "PBEsol": 1.27, "RPBE": 1.35}, "r²SCAN's_range": [0.73, 1.97], "r²SCAN's_standard_error": 0.21, "methods'_agreement_beyond_0.05_eV": {"on_each_member's_sign": {"agree": 6, "disagree": 0}, "on_each_pair's_order": {"agree": 14, "disagree": 0, "too_close_to_tell": 1}}}}, "voids": [{"cell": 1, "solution_energy_eV": {"r²SCAN": 0.06, "PBEsol": 0.02, "RPBE": 0.13}, "barrier_eV": {"r²SCAN": 0.67, "PBEsol": 0.63, "RPBE": 0.62}, "top_over_the_element_eV": {"r²SCAN": 0.73, "PBEsol": 0.65, "RPBE": 0.76}, "end_over_start_eV": {"r²SCAN": 0.14, "PBEsol": 0.09, "RPBE": 0.12}, "log10_of_the_hop's_rate_per_s": {"100 °C": {"r²SCAN": 3.9, "PBEsol": 4.4, "RPBE": 4.5, "spread": 0.6}, "400 °C": {"r²SCAN": 8.1, "PBEsol": 8.4, "RPBE": 8.5, "spread": 0.4}}, "in_r²SCAN": {"start's_distance_from_the_void_Å": 0.9, "at_the_start": {"neighbours": {"Si": {"count": 2, "shortest_Å": 2.28, "mean_Å": 2.39}, "Ta": {"count": 6, "shortest_Å": 2.56, "mean_Å": 2.96}, "W": {"count": 3, "shortest_Å": 2.56, "mean_Å": 2.74}}, "charge_e": -1.24, "volume_Å³": 17.5, "moment_μB": 0.0, "atoms_near": "Si 1.68 1.44 0.56; Si -0.73 -2.38 -0.15; Ta 1.90 -1.38 1.01; W -1.05 -0.07 -2.33; W -2.60 -0.73 -0.19; Ta -1.64 2.21 0.32; W 0.66 0.79 2.77; Ta 0.97 -2.01 -2.09; Ta 0.32 2.40 -1.94; Ta -0.74 -1.80 2.43; Si -2.31 0.31 2.17; Ta 2.49 0.42 -1.95"}, "host_atoms_displaced_over_1_Å_at_the_start": {"Si": 1, "Ta": 1}, "rise_in_the_cell's_pressure_on_insertion_GPa": 1.57, "estimated_change_at_a_relaxed_volume_eV": {"solution_energy": -0.05, "barrier": -0.06}, "at_the_top": {"neighbours": {"Si": {"count": 2, "shortest_Å": 2.32, "mean_Å": 2.41}, "Ta": {"count": 4, "shortest_Å": 2.53, "mean_Å": 2.8}, "W": {"count": 3, "shortest_Å": 2.61, "mean_Å": 2.74}}, "charge_e": -1.18, "volume_Å³": 18.0, "moment_μB": 0.0, "atoms_near": "Si 1.18 1.99 -0.19; Si -1.49 -2.00 -0.19; Ta 2.41 -0.49 0.61; W -2.57 0.19 -0.46; W -0.86 0.68 -2.51; Ta -0.61 -1.25 2.37; Ta 0.99 -1.38 -2.23; W 0.94 1.32 2.37; Si -2.06 1.00 2.07; Ta -1.43 2.76 0.06; Ta 2.56 1.06 -2.23"}, "moving_most_across_the_top": "Si, 2.5 Å from the guest", "at_the_end": {"neighbours": {"Si": {"count": 3, "shortest_Å": 2.29, "mean_Å": 2.56}, "Ta": {"count": 5, "shortest_Å": 2.6, "mean_Å": 2.79}, "W": {"count": 2, "shortest_Å": 2.82, "mean_Å": 3.01}}, "charge_e": -1.09, "volume_Å³": 18.2, "moment_μB": 0.0}, "jump_Å": 2.49, "neighbours_left_behind": 5, "other_atoms_that_moved_over_1_Å": ["Si 1.7", "Ta 1.4", "Si 1.2"], "band": [[0.0, 0.0], [0.1, 0.29], [0.1, 0.68], [0.2, 0.29], [0.3, 0.1], [0.5, 0.29], [0.7, 0.7], [0.9, 0.58], [1.4, 0.33], [1.9, 0.18], [2.5, 0.02]], "other_bands'_tops_eV": ["0.70", "0.70", "1.72 (unfinished)", "1.95 (unfinished)"], "moved_with_spin": false, "rise_in_the_cell's_pressure_from_start_to_top_GPa": 0.71}}, {"cell": 1, "doubts": ["Some of these results are doubtful; see the notes after them."], "solution_energy_eV": {"r²SCAN": 0.03, "PBEsol": -0.09, "RPBE": 0.07}, "barrier_eV": {"r²SCAN": 1.11, "PBEsol": 1.08, "RPBE": 1.09}, "top_over_the_element_eV": {"r²SCAN": 1.14, "PBEsol": 1.0, "RPBE": 1.15}, "end_over_start_eV": {"r²SCAN": -0.68, "PBEsol": -0.58, "RPBE": -0.49}, "log10_of_the_hop's_rate_per_s": {"100 °C": {"r²SCAN": -2.1, "PBEsol": -1.8, "RPBE": -1.8, "spread": 0.3}, "400 °C": {"r²SCAN": 4.8, "PBEsol": 5.0, "RPBE": 5.0, "spread": 0.2}}, "in_r²SCAN": {"start's_distance_from_the_void_Å": 0.7, "at_the_start": {"neighbours": {"Si": {"count": 3, "shortest_Å": 2.24, "mean_Å": 2.35}, "Ta": {"count": 4, "shortest_Å": 2.53, "mean_Å": 2.85}, "W": {"count": 5, "shortest_Å": 2.8, "mean_Å": 2.99}}, "charge_e": -1.39, "volume_Å³": 17.1, "moment_μB": 0.0, "atoms_near": "Si 0.10 -1.35 1.78; Si -0.96 -1.40 -1.51; Ta 1.54 1.66 -1.14; Si -0.51 2.45 0.45; W -2.08 0.90 1.65; Ta -1.86 1.28 -1.68; W 2.01 -1.13 -1.72; W 0.46 1.17 2.68; W -2.48 -1.54 0.73; Ta 0.67 -2.94 -0.21; Ta 2.68 -0.70 1.21; W 0.06 0.01 -3.30; Si 2.51 1.93 1.26"}, "host_atoms_displaced_over_1_Å_at_the_start": {}, "rise_in_the_cell's_pressure_on_insertion_GPa": 1.77, "estimated_change_at_a_relaxed_volume_eV": {"solution_energy": -0.07, "barrier": -0.01}, "at_the_top": {"neighbours": {"Si": {"count": 3, "shortest_Å": 2.28, "mean_Å": 2.36}, "Ta": {"count": 4, "shortest_Å": 2.54, "mean_Å": 2.93}, "W": {"count": 5, "shortest_Å": 2.81, "mean_Å": 3.0}}, "charge_e": -1.28, "volume_Å³": 17.2, "moment_μB": 0.0, "atoms_near": "Si 0.14 -1.50 1.70; Si -0.75 -1.54 -1.51; Si -0.65 2.41 0.27; Ta 1.60 1.57 -1.21; W -2.11 0.89 1.63; Ta -2.26 0.69 -1.57; W 0.44 1.04 2.66; W 2.03 -1.24 -1.72; W -2.44 -1.62 0.78; Ta 2.70 -0.88 1.11; Ta 0.68 -3.21 -0.27; W 0.06 0.07 -3.31; Si 2.56 1.75 1.22"}, "moving_most_across_the_top": "Si, 5.5 Å from the guest", "at_the_end": {"neighbours": {"Si": {"count": 3, "shortest_Å": 2.42, "mean_Å": 2.64}, "Ta": {"count": 5, "shortest_Å": 2.67, "mean_Å": 2.85}, "W": {"count": 2, "shortest_Å": 2.63, "mean_Å": 2.75}}, "charge_e": -0.99, "volume_Å³": 17.7, "moment_μB": 0.0}, "jump_Å": 2.91, "neighbours_left_behind": 8, "other_atoms_that_moved_over_1_Å": ["Ta 1.9", "Si 1.7"], "band": [[0.0, 0.0], [0.0, 0.11], [0.1, 0.3], [0.1, 1.09], [0.2, 0.89], [0.4, 0.66], [0.7, 0.54], [1.7, -0.19], [1.9, -0.13], [2.5, -0.31], [2.9, -0.54]], "other_bands'_tops_eV": ["1.52", "1.53 (unfinished)", "2.00 (unfinished)"], "moved_with_spin": false, "rise_in_the_cell's_pressure_from_start_to_top_GPa": 0.07}, "notes_on_the_results": {"doubts": ["The motion across the top is chiefly that of other atoms, so the barrier of the hopping atom's own step may differ."]}}, {"cell": 2, "solution_energy_eV": {"r²SCAN": 0.34, "PBEsol": 0.19, "RPBE": 0.34}, "barrier_eV": {"r²SCAN": 1.63, "PBEsol": 1.64, "RPBE": 1.49}, "top_over_the_element_eV": {"r²SCAN": 1.97, "PBEsol": 1.84, "RPBE": 1.83}, "end_over_start_eV": {"r²SCAN": 1.54, "PBEsol": 1.56, "RPBE": 1.43}, "log10_of_the_hop's_rate_per_s": {"100 °C": {"r²SCAN": -9.1, "PBEsol": -9.3, "RPBE": -7.3, "spread": 2.0}, "400 °C": {"r²SCAN": 1.0, "PBEsol": 0.8, "RPBE": 2.0, "spread": 1.2}}, "in_r²SCAN": {"start's_distance_from_the_void_Å": 0.5, "at_the_start": {"neighbours": {"Si": {"count": 3, "shortest_Å": 2.45, "mean_Å": 2.65}, "Ta": {"count": 4, "shortest_Å": 2.47, "mean_Å": 2.6}, "W": {"count": 4, "shortest_Å": 2.76, "mean_Å": 2.97}}, "charge_e": null, "moment_μB": 0.0, "atoms_near": "Si -0.99 1.82 -1.30; Ta 1.69 1.04 -1.48; Ta -0.10 -2.53 -0.35; Ta 0.46 -0.49 2.48; Si -2.14 -0.93 1.08; W -1.52 1.61 1.65; Ta -2.07 -0.67 -1.76; W 1.04 2.33 1.23; Si 0.30 -1.13 -2.68; W 2.89 0.32 0.98; W 2.55 -1.60 -1.18; Si 2.07 -2.17 1.20"}, "host_atoms_displaced_over_1_Å_at_the_start": {}, "rise_in_the_cell's_pressure_on_insertion_GPa": 1.95, "estimated_change_at_a_relaxed_volume_eV": {"solution_energy": -0.08, "barrier": -0.07}, "at_the_top": {"neighbours": {"Si": {"count": 1, "shortest_Å": 2.43, "mean_Å": 2.43}, "Ta": {"count": 3, "shortest_Å": 2.42, "mean_Å": 2.83}, "W": {"count": 5, "shortest_Å": 2.54, "mean_Å": 2.67}}, "charge_e": -1.11, "volume_Å³": 17.1, "moment_μB": 0.0, "atoms_near": "Ta 1.03 -0.79 -2.04; Si -1.53 0.39 -1.85; W 1.01 1.32 1.93; W -2.07 0.18 1.50; W 2.34 -1.17 0.53; Ta -0.08 -1.91 1.94; W 0.45 2.05 -1.80; W -1.54 2.35 -0.05; Ta 2.93 1.52 -0.56; Si -2.59 -2.27 0.65"}, "moving_most_across_the_top": "the guest", "at_the_end": {"neighbours": {"Si": {"count": 1, "shortest_Å": 2.57, "mean_Å": 2.57}, "Ta": {"count": 4, "shortest_Å": 2.49, "mean_Å": 2.93}, "W": {"count": 5, "shortest_Å": 2.43, "mean_Å": 2.61}}, "charge_e": -1.08, "volume_Å³": 16.8, "moment_μB": 0.0}, "jump_Å": 2.06, "neighbours_left_behind": 5, "other_atoms_that_moved_over_1_Å": ["W 1.6"], "band": [[0.0, 0.0], [0.4, 0.1], [0.7, 0.08], [0.7, 0.15], [0.7, 0.63], [0.8, 0.95], [1.1, 1.45], [1.6, 1.74], [1.8, 1.7], [2.1, 1.66]], "other_bands'_tops_eV": ["2.36", "2.38", "2.49", "2.64", "2.86", "2.86 (unfinished)", "3.55 (unfinished)"], "moved_with_spin": false, "rise_in_the_cell's_pressure_from_start_to_top_GPa": 0.72}}, {"cell": 2, "solution_energy_eV": {"r²SCAN": 0.45, "PBEsol": 0.3, "RPBE": 0.42}, "barrier_eV": {"r²SCAN": 1.38, "PBEsol": 1.39, "RPBE": 1.24}, "top_over_the_element_eV": {"r²SCAN": 1.83, "PBEsol": 1.7, "RPBE": 1.67}, "end_over_start_eV": {"r²SCAN": 0.5, "PBEsol": 0.5, "RPBE": 0.42}, "log10_of_the_hop's_rate_per_s": {"100 °C": {"r²SCAN": -5.7, "PBEsol": -5.9, "RPBE": -3.9, "spread": 2.0}, "400 °C": {"r²SCAN": 2.8, "PBEsol": 2.7, "RPBE": 3.8, "spread": 1.1}}, "in_r²SCAN": {"start's_distance_from_the_void_Å": 0.4, "at_the_start": {"neighbours": {"Si": {"count": 3, "shortest_Å": 2.39, "mean_Å": 2.52}, "Ta": {"count": 6, "shortest_Å": 2.51, "mean_Å": 2.84}, "W": {"count": 1, "shortest_Å": 2.59, "mean_Å": 2.59}}, "charge_e": -1.29, "volume_Å³": 17.7, "moment_μB": 0.0, "atoms_near": "Si 1.68 -1.13 -1.27; Ta -1.54 1.28 -1.51; Si -0.49 2.36 0.92; Si -2.47 -0.77 -0.17; W 2.22 1.32 0.27; Ta -1.49 0.16 2.22; Ta -0.29 -2.67 0.34; Ta 1.85 -1.02 1.88; Ta -0.71 -1.57 -2.44; Ta 1.19 0.99 -2.94; Si 0.63 2.98 -1.39"}, "host_atoms_displaced_over_1_Å_at_the_start": {}, "rise_in_the_cell's_pressure_on_insertion_GPa": 2.23, "estimated_change_at_a_relaxed_volume_eV": {"solution_energy": -0.1, "barrier": -0.06}, "at_the_top": {"neighbours": {"Si": {"count": 3, "shortest_Å": 2.4, "mean_Å": 2.64}, "Ta": {"count": 6, "shortest_Å": 2.45, "mean_Å": 2.92}, "W": {"count": 2, "shortest_Å": 2.54, "mean_Å": 2.9}}, "charge_e": -1.11, "volume_Å³": 17.9, "moment_μB": 0.0, "atoms_near": "Si -1.35 1.97 -0.18; Ta -2.28 -0.38 0.82; Ta 1.83 -1.55 0.68; W 1.89 0.99 -1.37; Si 0.82 -0.07 2.48; Si 1.06 -1.38 -2.34; Ta -1.40 0.40 -2.54; Ta 0.38 2.65 1.69; Ta -0.77 -2.90 -0.99; W -0.76 -2.24 2.23; Ta 2.88 1.08 1.20"}, "moving_most_across_the_top": "the guest", "at_the_end": {"neighbours": {"Si": {"count": 2, "shortest_Å": 2.27, "mean_Å": 2.37}, "Ta": {"count": 7, "shortest_Å": 2.45, "mean_Å": 2.86}, "W": {"count": 2, "shortest_Å": 2.88, "mean_Å": 3.01}}, "charge_e": -1.34, "volume_Å³": 17.6, "moment_μB": 0.0}, "jump_Å": 3.02, "neighbours_left_behind": 6, "other_atoms_that_moved_over_1_Å": [], "band": [[0.0, 0.0], [0.4, 0.25], [0.8, 0.84], [1.5, 1.26], [2.1, 0.98], [2.4, 0.8], [2.6, 0.77], [2.8, 0.53], [3.0, 0.36]], "other_bands'_tops_eV": ["1.26", "1.32", "1.32", "1.80 (unfinished)"], "moved_with_spin": false, "rise_in_the_cell's_pressure_from_start_to_top_GPa": 0.58}}, {"cell": 3, "doubts": ["Some of these results are doubtful; see the notes after them."], "solution_energy_eV": {"r²SCAN": 0.0, "PBEsol": -0.26, "RPBE": -0.04}, "barrier_eV": {"r²SCAN": 1.04, "PBEsol": 1.07, "RPBE": 1.1}, "top_over_the_element_eV": {"r²SCAN": 1.04, "PBEsol": 0.81, "RPBE": 1.06}, "end_over_start_eV": {"r²SCAN": 0.79, "PBEsol": 0.87, "RPBE": 0.84}, "log10_of_the_hop's_rate_per_s": {"100 °C": {"r²SCAN": -1.1, "PBEsol": -1.5, "RPBE": -2.0, "spread": 0.9}, "400 °C": {"r²SCAN": 5.4, "PBEsol": 5.2, "RPBE": 4.9, "spread": 0.5}}, "host_settled_by_eV": {"r²SCAN": 0.33}, "in_r²SCAN": {"start's_distance_from_the_void_Å": 1.2, "at_the_start": {"neighbours": {"Si": {"count": 3, "shortest_Å": 2.73, "mean_Å": 2.76}, "Ta": {"count": 5, "shortest_Å": 2.53, "mean_Å": 2.72}, "W": {"count": 2, "shortest_Å": 2.97, "mean_Å": 3.06}}, "charge_e": -1.09, "volume_Å³": 18.5, "moment_μB": 0.0, "atoms_near": "Ta 1.41 1.04 -1.83; Ta -2.40 0.71 0.41; Ta 0.66 -1.51 2.03; Ta 0.60 -2.50 -0.88; Si -0.73 2.57 -0.55; Si -1.89 -1.32 -1.49; Si 1.47 2.32 0.55; W 2.88 -0.73 0.21; W -1.35 1.17 -2.60; Ta -0.19 1.84 2.60; Si -1.41 -0.36 3.16; Si 2.13 0.64 2.71"}, "host_atoms_displaced_over_1_Å_at_the_start": {}, "rise_in_the_cell's_pressure_on_insertion_GPa": 1.56, "estimated_change_at_a_relaxed_volume_eV": {"solution_energy": -0.07, "barrier": 0.01}, "at_the_top": {"neighbours": {"Si": {"count": 2, "shortest_Å": 2.23, "mean_Å": 2.29}, "Ta": {"count": 5, "shortest_Å": 2.55, "mean_Å": 2.81}, "W": {"count": 2, "shortest_Å": 2.7, "mean_Å": 2.81}}, "charge_e": -1.43, "volume_Å³": 18.9, "moment_μB": 0.0, "atoms_near": "Si 1.98 0.45 0.92; Si -1.91 0.48 -1.30; Ta -1.90 -1.48 0.82; Ta 1.86 -1.01 -1.46; W -1.94 1.52 1.10; Ta 1.28 2.12 -1.46; W -0.74 -1.38 -2.47; Ta 0.18 -0.01 2.93; Ta 0.54 2.63 1.58"}, "moving_most_across_the_top": "Ta, 2.6 Å from the guest", "at_the_end": {"neighbours": {"Si": {"count": 2, "shortest_Å": 2.29, "mean_Å": 2.34}, "Ta": {"count": 5, "shortest_Å": 2.59, "mean_Å": 2.83}, "W": {"count": 3, "shortest_Å": 2.54, "mean_Å": 2.79}}, "charge_e": -1.36, "volume_Å³": 18.1, "moment_μB": 0.0}, "jump_Å": 2.5, "neighbours_left_behind": 4, "other_atoms_that_moved_over_1_Å": ["Si 2.2", "Ta 1.4"], "band": [[0.0, 0.0], [0.2, 0.03], [0.3, 0.25], [0.3, 0.37], [0.4, 0.4], [0.5, 0.34], [1.0, 0.7], [1.5, 0.72], [1.9, 0.9], [2.2, 0.82], [2.5, 0.72]], "other_bands'_tops_eV": ["1.86", "1.91", "1.10 (to no well)", "1.77 (unfinished)", "1.77 (unfinished)"], "moved_with_spin": false, "rise_in_the_cell's_pressure_from_start_to_top_GPa": -0.1}, "notes_on_the_results": {"doubts": ["The host settled by 0.3 eV around this guest, so its cell is no longer quite the one that other guests met."]}}, {"cell": 3, "doubts": ["Some of these results are doubtful; see the notes after them."], "solution_energy_eV": {"r²SCAN": 0.12, "PBEsol": 0.01, "RPBE": 0.17}, "barrier_eV": {"r²SCAN": 1.7, "PBEsol": 1.61, "RPBE": 1.45}, "top_over_the_element_eV": {"r²SCAN": 1.82, "PBEsol": 1.62, "RPBE": 1.62}, "end_over_start_eV": {"r²SCAN": 0.57, "PBEsol": 0.5, "RPBE": 0.41}, "log10_of_the_hop's_rate_per_s": {"100 °C": {"r²SCAN": -10.0, "PBEsol": -8.9, "RPBE": -6.7, "spread": 3.3}, "400 °C": {"r²SCAN": 0.4, "PBEsol": 1.1, "RPBE": 2.3, "spread": 1.9}}, "host_settled_by_eV": {"r²SCAN": 0.33}, "in_r²SCAN": {"start's_distance_from_the_void_Å": 0.6, "at_the_start": {"neighbours": {"Si": {"count": 3, "shortest_Å": 2.26, "mean_Å": 2.34}, "Ta": {"count": 4, "shortest_Å": 2.58, "mean_Å": 2.79}, "W": {"count": 3, "shortest_Å": 2.86, "mean_Å": 3.03}}, "charge_e": -1.35, "volume_Å³": 17.7, "moment_μB": 0.0, "atoms_near": "Si 0.42 -0.50 -2.17; Si 0.37 2.14 0.85; Si 0.53 0.09 2.37; Ta 1.38 -2.05 0.74; Ta -2.01 -0.03 1.70; Ta -0.71 1.95 -1.96; W -2.33 -0.32 -1.62; W 2.05 1.74 -1.16; Ta -1.62 -2.65 -0.09; W 3.07 0.36 1.21; Ta 3.08 -0.86 -1.57; W -1.91 2.90 0.77"}, "host_atoms_displaced_over_1_Å_at_the_start": {}, "rise_in_the_cell's_pressure_on_insertion_GPa": 1.78, "estimated_change_at_a_relaxed_volume_eV": {"solution_energy": -0.09, "barrier": -0.08}, "at_the_top": {"neighbours": {"Si": {"count": 2, "shortest_Å": 2.36, "mean_Å": 2.45}, "Ta": {"count": 6, "shortest_Å": 2.58, "mean_Å": 3.06}, "W": {"count": 3, "shortest_Å": 2.63, "mean_Å": 2.79}}, "charge_e": -1.03, "volume_Å³": 17.9, "moment_μB": 0.0, "atoms_near": "Si 1.74 -0.53 -1.50; Si 0.07 2.02 1.53; Ta 1.22 -1.50 1.70; W -2.47 -0.17 -0.90; Ta -1.06 2.32 -0.84; W 0.47 -2.70 -0.76; W 1.95 2.14 -0.14; Ta -1.76 -2.32 0.87; Ta -1.87 0.28 2.50; Ta 0.12 -1.30 -3.14; Si 0.56 0.55 3.36; Ta 3.49 -0.35 0.08; Si -1.28 0.86 -3.24"}, "moving_most_across_the_top": "Si, 2.4 Å from the guest", "at_the_end": {"neighbours": {"Si": {"count": 1, "shortest_Å": 2.44, "mean_Å": 2.44}, "Ta": {"count": 5, "shortest_Å": 2.57, "mean_Å": 2.8}, "W": {"count": 3, "shortest_Å": 2.68, "mean_Å": 2.79}}, "charge_e": -1.07, "volume_Å³": 18.0, "moment_μB": 0.0}, "jump_Å": 1.83, "neighbours_left_behind": 5, "other_atoms_that_moved_over_1_Å": ["Si 2.3", "W 1.1"], "band": [[0.0, 0.0], [0.1, 0.19], [0.2, 0.68], [0.3, 0.96], [0.5, 1.42], [0.8, 1.59], [1.1, 1.68], [1.3, 1.35], [1.6, 0.8], [1.8, 0.6], [1.8, 0.56]], "other_bands'_tops_eV": ["2.19 (unfinished)", "2.41 (unfinished)", "2.45 (unfinished)", "2.45 (unfinished)", "2.62 (unfinished)", "2.67 (unfinished)"], "moved_with_spin": false, "rise_in_the_cell's_pressure_from_start_to_top_GPa": 0.74}, "notes_on_the_results": {"doubts": ["The host settled by 0.3 eV around this guest, so its cell is no longer quite the one that other guests met."]}}], "run_times": ["a search for paths on the learned potential PET-MAD-S 1.6 (101 atoms): 1,820 s on 16 vCPUs (Intel Xeon).", "r²SCAN relaxations and elastic bands in our DFT code, for a guest in a void, 16 runs (101 atoms): 36 to 123 s each on one H100.", "searches for saddles and their ends with a learned potential, and not DFT, 6 runs (101 atoms): 44 to 98 s each on one shared H100.", "searches for lower electronic states, and single points in r²SCAN, PBEsol and RPBE, in our DFT code, 9 runs (100 to 101 atoms): 42 to 149 s each on one H100.", "a search for paths on the learned potential PET-MAD-S 1.6, 3 runs (101 atoms): 1,723 to 2,309 s each on 4 vCPUs (AMD EPYC).", "r²SCAN relaxation of an element's crystal in our DFT code (1 atoms): 9 s on 8 vCPUs (AMD EPYC).", "PBEsol relaxation of an element's crystal in our DFT code (1 atoms): 9 s on 8 vCPUs (AMD EPYC).", "RPBE relaxation of an element's crystal in our DFT code (1 atoms): 8 s on 8 vCPUs (AMD EPYC).", "searches for lower electronic states, and single points in r²SCAN, PBEsol and RPBE, in our DFT code, 2 runs (100 atoms): 38 to 43 s each on one H200."]}